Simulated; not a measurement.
{"formula": "GdCdSn2", "space_group": "P4/mmm", "property": "relaxed structure and formation energy", "method": {"name": "r²SCAN", "program": "dft", "known_error": "On alloys and other crystals with few anions or none in our tests, it missed measured formation enthalpies by 0.05 eV per atom and volumes by 1.5% on average. Its competing phases and elements may have used any of our builds. Put on one zero, their energies agreed within 0.13 meV per atom in nine of ten, but about one magnetic run in fifty ended in another state."}, "notes": ["A learned potential took the relaxation's first steps, and DFT finished it. No distortion of lower symmetry was looked for, except any that an order of spins or orbitals brings, so the crystal may be unstable against one.", "The values with spin–orbit coupling rest on a further run, with no atom moved and the spins started along c. All the others leave it out.", "The hull is built from a list of measured and predicted phases of these elements, in the same method. Most of those were relaxed by a learned potential and then loosely by DFT, which in a few left the potential's cell as it was.", "The states at the Fermi level are averaged over about 0.1 eV.", "Our list of phases has no other structure of this formula, so none was compared.", "r²SCAN puts grey tin, the reference for Sn, about 0.1 eV per atom too far below white tin, the metal (against the real difference in Mehl et al., arXiv:2010.07168). So a metal's formation energy can be about 0.1 eV too high for each Sn atom, as our fit to measured intermetallics also finds, with a wide scatter. That changes its energy above the hull only where elemental Sn is a competing phase.", "r²SCAN can choose the wrong magnetic order in a metal."], "structure": {"cell": {"a": 4.755, "c": 4.422}, "sites": [["Gd", "1a", 0, 0, 0], ["Cd", "1c", 0.5, 0.5, 0], ["Sn", "2e", 0, 0.5, 0.5]], "relaxed_in": "r²SCAN", "before_relaxation": {"source": "a calculated one, made by putting other elements into a structure from the Materials Project or the Crystallography Open Database and relaxing it with the learned potential PET-OMat", "space_group": "P4/mmm", "cell": {"a": 4.754, "c": 4.529}, "sites": [["Gd", "1a", 0, 0, 0], ["Cd", "1c", 0.5, 0.5, 0], ["Sn", "2e", 0, 0.5, 0.5]]}}, "values": {"formation_energy_eV_per_atom": -0.462, "energy_above_hull_meV_per_atom": 0, "cohesive_energy_eV_per_atom": 3.36, "band_gap_eV": 0.0, "states_at_fermi_level_per_eV_per_atom": 0.38, "unenhanced_sommerfeld_coefficient_mJ_per_K2_per_mol_of_atoms": 0.88, "density_g_per_cm3": 8.42, "volume_Å3_per_atom": 24.99, "magnetic_order": "antiferromagnetic", "kind_of_order_is_decided_in_this_method": true, "net_moment_μB_per_formula_unit": 0.0, "formation_energy_with_spin_orbit_eV_per_atom": -0.463, "band_gap_with_spin_orbit_eV": 0.0, "states_at_fermi_level_with_spin_orbit_per_eV_per_atom": 0.37, "dimensions_of_bonding": 3, "is_polar": false, "nearest_neighbours_Å": {"Cd–Sn": 3.25, "Gd–Sn": 3.25}, "neighbours": {"Gd": "8 Sn at 3.25 Å and 4 Cd at 3.36 Å [cuboctahedron]", "Cd": "8 Sn at 3.25 Å and 4 Gd at 3.36 Å", "Sn": "4 Gd at 3.25 Å, 4 Cd at 3.25 Å and 4 Sn at 3.36 Å [cuboctahedron]"}, "lowest_mixture_of_other_formulas": [{"formula": "GdSn2", "space_group": "Cmcm", "share_of_atoms": 0.75, "formation_energy_eV_per_atom": -0.615, "structure_is_from": "the Materials Project"}, {"formula": "Cd", "share_of_atoms": 0.25}], "energy_above_that_mixture_meV_per_atom": 0}, "notes_on_the_results": {"notes": ["The formation energy is relative to ferromagnetic hcp Gd, hcp Cd and grey Sn.", "The relaxed crystal is itself among the listed phases, one from Alexandria."]}, "run_times": {"relaxation_and_ground_state": ["The learned potential PET-OMat, first guess at the structure, which DFT may not use (4 atoms): 7 s on 4 vCPUs (AMD EPYC).", "r²SCAN single point, 10 runs (spin-polarised): from 8 s (4 atoms, 320 k-points, light settings) to 30 s (8 atoms, 432 k-points) on 4 vCPUs (Intel Xeon), summing to 3.0 min.", "r²SCAN relaxation (4 atoms, 360 k-points, spin-polarised, 4 steps): 19 s on 4 vCPUs (Intel Xeon).", "r²SCAN relaxation, 2 runs (spin-polarised): 15 s (8 atoms, 432 k-points, 4 steps) and 23 s (4 atoms, 2,000 k-points, 5 steps) on 16 vCPUs (Intel Xeon).", "r²SCAN single point with band energies (8 atoms, 432 k-points, bands at 128 k-points, spin-polarised): 16 s on 16 vCPUs (Intel Xeon).", "r²SCAN single point with density of states (8 atoms, 108 k-points, 864-point k-mesh for the density of states, spin-polarised): 40 s on 16 vCPUs (Intel Xeon).", "r²SCAN+SOC single point with density of states (8 atoms, 108 k-points, 864-point k-mesh for the density of states): 64 s on 16 vCPUs (Intel Xeon).", "Together these used 56 vCPU-minutes."]}}